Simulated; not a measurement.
{"formula": "Sr2ZnSe3", "space_group": "Pnma", "property": "Bader charges", "method": {"name": "r²SCAN+rVV10, with Bader's analysis of the density", "program": "our DFT code", "known_error": "In our tests on over 100 crystals, our DFT code's and VASP's mean charges of an element differed by 0.01 e in the median, and by about 0.3 e at most, in perchlorates, where our DFT code's match a calculation with all the electrons."}, "notes": ["Sites are numbered by element in the order of the structure's list, and are given only where an element's atoms differ by 0.05 e or more.", "A Bader charge is not an oxidation state: in a salt it's usually smaller, and in an alloy it also counts how the atoms share the space.", "Our own script averages the atoms' charges, and gives any maximum of the density on a bond between two like atoms of a non-metal or metalloid to those atoms.", "The remaining notes are on the crystal's structure and ground state.", "The gap in r²SCAN+rVV10 is typically 20 to 30% too narrow, by our tests."], "values": {"mean_charges_e": {"Sr": 1.52, "Zn": 0.75, "Se": -1.26}, "charges_of_unlike_sites_e": {"Se1": -1.18, "Se2": -1.31, "Se3": -1.29}, "mean_basin_volumes_Å3": {"Sr": 19.4, "Zn": 14.0, "Se": 35.0}}, "structure": {"cell": {"a": 8.796, "b": 4.212, "c": 17.04}, "sites": [["Sr", "4c", 0.0777, 0.25, 0.2143], ["Sr", "4c", 0.2463, 0.25, 0.9592], ["Zn", "4c", 0.1312, 0.25, 0.6351], ["Se", "4c", 0.0066, 0.25, 0.4011], ["Se", "4c", 0.1858, 0.25, 0.7761], ["Se", "4c", 0.3786, 0.25, 0.5712]], "relaxed_in": "r²SCAN+rVV10", "starting_structure": "a calculated one from the Open Quantum Materials Database"}, "ground_state": {"method": "r²SCAN+rVV10", "program": "our DFT code", "energy_above_hull_meV_per_atom": 39, "magnetic_order": "none"}, "run_times": {"this_property": ["Our DFT code, r²SCAN+rVV10 single point with Bader charges (24 atoms, 72 k-points): 30 s on 16 vCPUs (AMD EPYC)."]}}